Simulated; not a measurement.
{"material": "amorphous SiO₂/largely crystalline HfO₂ with an oxide layer of 75% V and 25% Ge", "family": "dipole layers between amorphous silica and largely crystalline hafnia", "design": {"dopant": "Ge", "codopant": "V", "share": 75}, "added_cations_1e14_per_cm2": {"Ge": 1.81, "V": 5.44}, "method": "Learned potentials made this structure. NEP89 quenched the two films, and PET-MAD relaxed them, and then, with every mass set to 25 u, melted the middle of the stack at 5000 K, held it at 3200 K for 4.5 ps, cooled it to 1400 K in 9 ps and then to 100 K, and relaxed it. r²SCAN at 500 eV (PAW, Γ point, dipole correction) then relaxed it for up to 12 steps, towards 0.12 eV/Å. Atoms tagged 0 stayed where the potentials put them, and those tagged 2 moved as one body. The undoped stacks' and crystalline oxides' values were calculated beforehand in the DFT code, with the same PAW files. A threshold shift is the vacuum step of a blank, which is the same stack with a layer of HfO₂, less this stack's.", "check_against_measurements": "This method missed its check: for six elements, differences between mean shifts were 0.32 V off, where 0.25 was allowed and predicting no change gives 0.44. That supports a large change's direction, and not its size. The other quantities are unchecked. No measured shift was compared for Ge. No measured shift was compared for V.", "limits": "There is no silicon channel, gate metal or fixed charge, and the layer was put at the interface by hand. The potentials have no explicit long-range electrostatics. PET-MAD's energies favour large dipoles more than r²SCAN's do, so it probably exaggerates differences between layers. The slab's free faces can set its gap. The melt's height is fixed by an assumed volume for each oxide, which the added thickness mostly repeats.", "note": "This is one small glass. Its step scatters from glass to glass by 0.6 to 1.2 V, depending on the layer, so only the mean of many is a prediction. A state's shares are as the DFT code divides it among the atoms, and another division would give other shares.", "zero_of_the_shifts": "The blank only adds HfO₂ to HfO₂, which should shift nothing, yet its vacuum step lies 0.26 ± 0.05 V from that of the stack with no layer, for an unknown cause. So the zero of these shifts is unsure by about that much, and those from the blank were mostly more negative than the measured ones.", "threshold_shift_of_all_cells_V": {"mean": -0.283, "standard_error": 0.065, "cells": 126, "mean_from_the_stack_with_no_layer": -0.012}, "r2SCAN": {"vacuum_step_hafnia_less_silica_eV": -0.369, "slab_gap_eV": 1.764, "highest_filled_state_shares": {"O": 0.96, "Si": 0.0, "Hf": 0.04, "Ge": 0.0, "V": 0.0}, "lowest_empty_state_shares": {"O": 0.28, "Si": 0.01, "Hf": 0.0, "Ge": 0.02, "V": 0.69}, "threshold_shift_V": -0.637, "largest_force_left_eV_per_angstrom": 0.116, "dopants": {"Ge": {"effective_coordination_number": 4.71, "oxygen_bond_angstrom": 1.844, "share_of_its_oxygens_on_Si": 0.2, "share_of_its_oxygens_on_Hf": 0.6}, "V": {"effective_coordination_number": 3.76, "oxygen_bond_angstrom": 1.711, "share_of_its_oxygens_on_Si": 0.26, "share_of_its_oxygens_on_Hf": 0.43}}, "Si_O_Si_bridges": 41, "oxygens_on_one_Si": 14, "O_O_bonds": 0}, "structure_from_the_learned_potentials": {"cell_angstrom": [10.5, 10.5, 30.0], "elements": "O Si O Si O O O O O O Si O Si O O O O Si O Si O O O Si O O Si O O O O Si Si Si O O Si O Si O O O O O O O Si Si Si O Si O Si Si O Si O O O O Si O Si Si O O O O O O Si O O Hf O O Hf Hf Hf Hf O Hf O O Hf O Hf Hf Hf Hf O Hf O O O Hf O O Hf Hf O O O O O O O O O O O Hf Hf O O O O O Hf O Hf Hf O Hf Hf O O O Hf O O O O O O O Hf O O O O O O O O O O Ge O O V O O V O O O O O O V O O V O V O O V O Ge", "tags": "011100111010010010100100011001100000111000110001110100000111101111111011211212222112122221111221122112222122121211212221211211122221121111121211111111111111111111111111111", "positions_angstrom": [[3.092, 1.121, 7.733], [9.666, 9.763, 13.712], [5.271, 5.857, 10.06], [6.029, 9.294, 11.112], [2.183, 6.984, 5.941], [3.866, 6.94, 7.982], [2.28, 2.272, 9.633], [0.391, 8.753, 14.029], [5.083, 1.947, 12.15], [9.058, 6.115, 8.65], [6.632, 1.669, 11.684], [5.565, 9.463, 7.574], [1.804, 0.98, 8.698], [0.926, 4.348, 9.648], [3.583, 2.873, 5.918], [0.832, 9.074, 6.58], [9.244, 1.396, 10.101], [8.568, 6.41, 7.14], [1.125, 0.108, 10.004], [7.041, 9.083, 8.136], [3.903, 4.361, 8.215], [6.772, 3.715, 14.797], [1.005, 6.893, 8.253], [4.42, 4.039, 6.701], [9.868, 6.897, 6.251], [4.47, 9.901, 11.194], [10.093, 4.773, 14.882], [9.535, 0.22, 5.572], [8.294, 2.97, 8.201], [0.588, 2.242, 11.556], [6.908, 0.056, 11.695], [8.001, 0.454, 6.104], [0.483, 0.132, 6.306], [3.167, 1.306, 6.127], [6.786, 10.088, 5.367], [8.024, 4.979, 6.517], [2.149, 4.571, 13.425], [7.782, 6.467, 10.871], [9.024, 5.718, 10.208], [7.524, 7.674, 7.382], [7.779, 2.079, 5.926], [0.487, 0.898, 7.753], [6.791, 8.968, 9.714], [10.451, 6.376, 10.692], [7.997, 10.326, 7.634], [5.934, 3.531, 6.908], [3.774, 6.914, 6.338], [8.359, 2.71, 9.77], [1.554, 3.243, 10.705], [9.506, 0.344, 14.913], [7.532, 3.424, 6.85], [6.239, 5.202, 12.503], [3.947, 5.738, 9.089], [5.308, 9.598, 5.977], [4.627, 8.132, 5.626], [0.841, 7.464, 6.729], [4.285, 0.281, 5.56], [6.842, 2.316, 10.219], [7.632, 2.502, 12.65], [9.949, 10.405, 12.22], [10.494, 0.83, 10.996], [4.343, 5.45, 5.873], [1.133, 5.987, 9.618], [6.235, 6.318, 11.306], [8.812, 4.118, 10.472], [8.17, 8.916, 16.52], [2.38, 3.963, 11.924], [2.692, 6.076, 10.06], [8.48, 3.406, 18.74], [1.712, 0.873, 5.495], [7.724, 8.091, 15.176], [6.063, 9.868, 18.359], [3.752, 3.131, 22.627], [1.608, 7.506, 14.852], [5.609, 6.608, 19.224], [8.953, 8.378, 24.581], [1.653, 4.945, 19.068], [10.25, 3.126, 24.209], [2.338, 8.379, 23.109], [5.002, 3.127, 24.211], [6.473, 10.127, 22.819], [6.684, 1.063, 19.121], [2.511, 5.036, 20.939], [9.002, 6.626, 22.624], [9.443, 0.096, 16.899], [8.952, 1.38, 24.581], [10.25, 6.626, 24.209], [10.251, 10.126, 24.21], [7.587, 1.377, 23.106], [9.362, 7.124, 17.265], [2.862, 6.653, 18.959], [6.651, 4.86, 19.325], [8.296, 8.811, 13.824], [9.002, 10.126, 22.624], [3.704, 8.38, 24.585], [6.694, 8.308, 19.336], [7.693, 1.565, 17.125], [3.703, 4.884, 24.585], [2.337, 4.88, 23.11], [1.651, 8.264, 18.552], [2.009, 6.163, 13.44], [0.894, 4.877, 24.632], [3.703, 1.38, 24.584], [8.953, 4.878, 24.582], [1.225, 6.629, 22.82], [7.825, 8.776, 20.932], [9.003, 3.127, 22.623], [6.146, 8.376, 24.629], [7.719, 1.468, 20.882], [6.475, 3.126, 22.821], [10.42, 8.858, 17.52], [5.001, 10.126, 24.21], [1.394, 1.536, 19.37], [2.593, 8.443, 20.971], [6.146, 1.377, 24.632], [2.52, 10.163, 19.089], [1.224, 3.127, 22.822], [1.224, 10.129, 22.821], [7.588, 4.877, 23.106], [5.054, 4.748, 20.667], [2.337, 1.378, 23.11], [4.03, 6.635, 20.564], [10.268, 1.117, 20.648], [7.587, 8.378, 23.106], [4.188, 2.869, 20.503], [4.97, 8.617, 20.513], [2.634, 1.3, 21.056], [3.752, 10.128, 22.626], [5.001, 6.626, 24.21], [6.473, 6.626, 22.819], [3.753, 6.63, 22.625], [8.253, 6.643, 15.595], [4.934, 0.863, 20.315], [0.895, 8.377, 24.633], [0.349, 6.447, 18.566], [5.828, 2.918, 19.16], [9.169, 2.984, 20.612], [8.543, 10.342, 18.99], [7.861, 4.616, 20.906], [0.895, 1.376, 24.633], [4.485, 4.48, 17.007], [6.146, 4.876, 24.631], [10.477, 9.009, 20.198], [3.358, 4.209, 14.476], [1.871, 4.536, 17.041], [0.795, 3.967, 14.149], [4.122, 10.068, 16.1], [4.267, 0.48, 12.582], [5.886, 7.836, 11.834], [2.827, 3.014, 19.062], [2.865, 0.661, 15.435], [3.481, 8.298, 14.174], [6.95, 4.476, 17.192], [8.088, 3.31, 17.062], [6.084, 7.966, 15.173], [2.219, 7.903, 16.7], [0.421, 3.483, 19.807], [2.883, 0.76, 13.6], [0.171, 6.151, 15.562], [9.447, 3.859, 16.094], [3.23, 3.908, 16.236], [0.202, 1.287, 17.828], [7.982, 6.803, 18.612], [4.778, 9.035, 14.863], [3.124, 2.094, 16.316], [7.374, 4.114, 13.391], [5.378, 10.195, 13.766], [8.94, 4.84, 13.693], [9.273, 10.006, 20.587], [1.479, 0.035, 15.872], [3.69, 9.977, 20.64]]}, "structure_after_r2SCAN": {"cell_angstrom": [10.5, 10.5, 30.0], "elements": "O Si O Si O O O O O O Si O Si O O O O Si O Si O O O Si O O Si O O O O Si Si Si O O Si O Si O O O O O O O Si Si Si O Si O Si Si O Si O O O O Si O Si Si O O O O O O Si O O Hf O O Hf Hf Hf Hf O Hf O O Hf O Hf Hf Hf Hf O Hf O O O Hf O O Hf Hf O O O O O O O O O O O Hf Hf O O O O O Hf O Hf Hf O Hf Hf O O O Hf O O O O O O O Hf O O O O O O O O O O Ge O O V O O V O O O O O O V O O V O V O O V O Ge", "tags": "011100111010010010100100011001100000111000110001110100000111101111111011211212222112122221111221122112222122121211212221211211122221121111121211111111111111111111111111111", "positions_angstrom": [[3.092, 1.121, 7.733], [9.575, 9.695, 13.544], [5.284, 5.86, 10.029], [5.999, 9.271, 11.059], [2.183, 6.984, 5.941], [3.866, 6.94, 7.982], [2.284, 2.271, 9.598], [0.308, 8.691, 13.848], [4.997, 1.923, 12.011], [9.058, 6.115, 8.65], [6.55, 1.654, 11.582], [5.565, 9.463, 7.574], [1.804, 0.98, 8.698], [0.906, 4.336, 9.583], [3.583, 2.873, 5.918], [0.832, 9.074, 6.58], [9.225, 1.4, 10.049], [8.568, 6.41, 7.14], [1.137, 0.104, 9.983], [7.041, 9.083, 8.136], [3.903, 4.361, 8.215], [6.846, 3.657, 14.692], [1.005, 6.893, 8.253], [4.42, 4.039, 6.701], [9.868, 6.897, 6.251], [4.437, 9.856, 11.052], [10.122, 4.737, 14.659], [9.535, 0.22, 5.572], [8.294, 2.97, 8.201], [0.562, 2.238, 11.496], [6.852, 0.052, 11.623], [8.001, 0.454, 6.104], [0.483, 0.132, 6.306], [3.167, 1.306, 6.127], [6.786, 10.088, 5.367], [8.024, 4.979, 6.517], [2.218, 4.538, 13.282], [7.784, 6.478, 10.875], [9.015, 5.714, 10.207], [7.524, 7.674, 7.382], [7.779, 2.079, 5.926], [0.487, 0.898, 7.753], [6.806, 8.916, 9.701], [10.454, 6.343, 10.69], [7.997, 10.326, 7.634], [5.934, 3.531, 6.908], [3.774, 6.914, 6.338], [8.329, 2.71, 9.761], [1.529, 3.232, 10.642], [9.401, 0.295, 14.708], [7.532, 3.424, 6.85], [6.209, 5.185, 12.458], [3.947, 5.738, 9.089], [5.308, 9.598, 5.977], [4.627, 8.132, 5.626], [0.841, 7.464, 6.729], [4.285, 0.281, 5.56], [6.794, 2.304, 10.128], [7.564, 2.484, 12.532], [9.883, 10.352, 12.074], [10.47, 0.825, 10.933], [4.343, 5.45, 5.873], [1.129, 5.973, 9.604], [6.23, 6.323, 11.281], [8.772, 4.116, 10.474], [8.152, 8.838, 16.348], [2.44, 3.922, 11.793], [2.685, 6.063, 10.051], [8.58, 3.464, 18.414], [1.712, 0.873, 5.495], [7.665, 8.026, 15.009], [6.071, 9.89, 18.034], [3.85, 3.127, 22.291], [1.596, 7.489, 14.64], [5.671, 6.644, 18.861], [9.05, 8.373, 24.245], [1.712, 4.932, 18.781], [10.347, 3.122, 23.873], [2.436, 8.375, 22.772], [5.099, 3.123, 23.875], [6.571, 10.123, 22.483], [6.704, 1.064, 18.826], [2.64, 4.971, 20.607], [9.099, 6.622, 22.288], [9.468, 0.048, 16.694], [9.05, 1.375, 24.245], [10.347, 6.622, 23.873], [10.348, 10.122, 23.874], [7.684, 1.372, 22.77], [9.408, 7.077, 17.017], [2.917, 6.638, 18.662], [6.747, 4.908, 19.03], [8.209, 8.746, 13.644], [9.099, 10.121, 22.288], [3.801, 8.375, 24.249], [6.77, 8.333, 18.981], [7.692, 1.583, 16.878], [3.801, 4.879, 24.249], [2.435, 4.876, 22.774], [1.69, 8.245, 18.331], [2.085, 6.126, 13.279], [0.991, 4.873, 24.296], [3.801, 1.376, 24.248], [9.05, 4.874, 24.246], [1.322, 6.624, 22.484], [7.888, 8.772, 20.606], [9.101, 3.123, 22.287], [6.244, 8.372, 24.293], [7.802, 1.457, 20.55], [6.572, 3.122, 22.484], [10.452, 8.817, 17.271], [5.098, 10.122, 23.874], [1.465, 1.54, 19.053], [2.673, 8.431, 20.615], [6.243, 1.372, 24.296], [2.582, 10.167, 18.78], [1.321, 3.123, 22.486], [1.322, 10.125, 22.485], [7.685, 4.872, 22.77], [5.157, 4.794, 20.356], [2.434, 1.374, 22.774], [4.129, 6.649, 20.23], [10.329, 1.09, 20.31], [7.684, 8.373, 22.77], [4.241, 2.932, 20.176], [5.065, 8.635, 20.189], [2.691, 1.347, 20.722], [3.85, 10.124, 22.29], [5.098, 6.622, 23.874], [6.571, 6.622, 22.483], [3.85, 6.626, 22.289], [8.208, 6.576, 15.383], [4.978, 0.891, 20.014], [0.992, 8.373, 24.297], [0.396, 6.424, 18.314], [5.908, 2.942, 18.888], [9.234, 2.978, 20.293], [8.561, 10.303, 18.689], [7.959, 4.612, 20.599], [0.992, 1.372, 24.297], [4.506, 4.421, 16.83], [6.243, 4.872, 24.295], [10.538, 8.996, 19.904], [3.433, 4.132, 14.296], [1.888, 4.568, 16.735], [0.84, 3.945, 13.95], [3.995, 10.01, 15.928], [4.179, 0.448, 12.417], [5.854, 7.828, 11.81], [2.894, 3.024, 18.694], [2.76, 0.596, 15.21], [3.444, 8.308, 13.927], [6.973, 4.512, 16.938], [8.086, 3.313, 16.78], [6.018, 7.944, 15.041], [2.239, 7.889, 16.45], [0.499, 3.467, 19.519], [2.761, 0.704, 13.375], [0.158, 6.131, 15.331], [9.484, 3.806, 15.84], [3.256, 3.848, 16.051], [0.203, 1.29, 17.565], [8.065, 6.738, 18.389], [4.712, 9.011, 14.704], [3.035, 2.026, 16.075], [7.383, 4.096, 13.27], [5.292, 10.22, 13.643], [8.966, 4.806, 13.471], [9.334, 9.998, 20.292], [1.348, 0.004, 15.619], [3.782, 9.983, 20.313]]}, "run_times": ["melt and quench of 2 cells with the learned potential PET-MAD, 64 runs (171 atoms): 2,425 to 5,981 s each on 4 vCPUs (AMD EPYC, Intel Xeon).", "r²SCAN relaxation, 128 runs (171 atoms): 120 to 1,253 s each on 16 vCPUs (AMD EPYC, Intel Xeon).", "HSE06 single point, 4 runs (171 atoms): 640 to 1,909 s each on 16 vCPUs (AMD EPYC, Intel Xeon)."]}